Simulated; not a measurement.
{"formula": "ZrAuAl2", "space_group": "Cmcm", "property": "orbital make-up of the electronic states", "method": {"name": "r²SCAN, with Löwdin's projections of the states", "program": "our DFT code", "known_error": "In our tests on 61 crystals, our DFT code and VASP agreed within 0.05 eV on a centre and 1 point on a share nine times in ten, but another choice of orbitals often changes a share by 10 to 60% of itself, and typically moves a centre by 0.1 eV, or by 0.3 for an early metal's d and 0.7 for a metal's p."}, "notes": ["Our DFT code projects the states on free atoms' orbitals, made orthogonal by Löwdin's method, and our own script averages over energy, so counts and shares are approximate.", "A shell's centre is the mean energy of the middle 80% of its filled states, over all its element's atoms, and its marks are the means around their 10% and 90% points. Its count includes its share of the bonds, so a formally empty shell has one too.", "Energies are from the Fermi level, and states are counted down to −12 eV, or −17 for Zr 4d and Al 3p. A shell may have gaps between its marks, so its centre is a mean and needn't be a level. Weight in a distant band can pull a mark far out, and the centre too.", "Densities of states are of both spins, and are converged to about 5%, except beside narrow peaks and in dips. Those at the Fermi level are averaged over about 0.1 eV, so beside a steep edge they take in its tail.", "The rest of the states lies in shells that aren't named, such as most elements' outer s, or in no orbital, as between the atoms. Most metals' empty p shells aren't projected on, so their neighbours' counts and shares take in part of that weight.", "These states are calculated without spin–orbit coupling, which would split Au 5d."], "caution": "The crystal's structure or ground state is in some doubt; see the notes after the results.", "values": {"filled_shells": {"Zr 4d": {"electrons_per_atom": 3.2, "centre_eV": -2.06, "lower_mark_eV": -6.2, "upper_mark_eV": -0.2}, "Au 5d": {"electrons_per_atom": 9.5, "centre_eV": -6.07, "lower_mark_eV": -7.0, "upper_mark_eV": -4.5}, "Al 3p": {"electrons_per_atom": 2.4, "centre_eV": -3.57, "lower_mark_eV": -7.6, "upper_mark_eV": -0.9}}, "states_at_the_fermi_level_per_eV_per_atom": 0.58, "mean_states_per_eV_per_atom_in_ranges_from_the_fermi_level": {"−1.5 to 0 eV": 0.47, "−0.3 to 0 eV": 0.61, "0 to 0.3 eV": 0.52, "0 to 1.5 eV": 0.45}, "shares_at_the_fermi_level_percent": {"Zr 4d": 59, "Al 3p": 23, "Au 5d": 6, "the rest": 12}, "states_at_the_fermi_level_per_eV_per_atom_of_its_element": {"Zr 4d": 1.35, "Au 5d": 0.15, "Al 3p": 0.26}}, "structure": {"cell": {"a": 4.106, "b": 10.285, "c": 6.73}, "sites": [["Zr", "4c", 0, 0.0632, 0.25], ["Au", "4c", 0, 0.7749, 0.25], ["Al", "8f", 0, 0.3784, 0.0558]], "relaxed_in": "r²SCAN", "starting_structure": "a calculated one from the Alexandria database"}, "ground_state": {"method": "r²SCAN", "program": "our DFT code", "energy_above_hull_meV_per_atom": 50, "magnetic_order": "none"}, "notes_on_the_results": {"notes": ["Within 1.5 eV of the Fermi level the density of states, per eV and atom and averaged over about 0.1 eV, is highest (0.68) at the lower end of that range. Within 1.5 eV of the Fermi level it is lowest (0.27) at −0.70 eV.", "The remaining notes are on the crystal's structure and ground state.", "Another structure of this formula, one from Alexandria in space group P4/mmm, lies 17 meV per atom below the crystal."]}, "run_times": {"this_property": ["Our DFT code, r²SCAN single point with density of states (8 atoms, 486 k-points, 2,890-point k-mesh for the density of states): 16 s on 16 vCPUs (AMD EPYC)."]}}